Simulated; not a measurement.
{"formula": "YBiTe3", "space_group": "R3m", "property": "refractive index and optical absorption", "method": {"name": "r²SCAN+rVV10 by independent particles, moved to HSE06's gap, without excitons, local fields, phonons or spin–orbit coupling", "program": "dft", "known_error": "In our test on PbTe, whose gap spin–orbit coupling nearly closes, this method falsely made it a solar cell of 28% efficiency."}, "notes": ["Local fields would lower the index and the absorption most for light polarised perpendicular to its layers. In our tests on four layered semiconductors, that index less the one within the layers was 0.2 to 0.6 too high, so a large birefringence may be half the real one, and a small one many times too small or of the wrong sign. If p, d or f levels of Bi and Te form a band edge, spin–orbit coupling mixes them, which can brighten a weak or forbidden transition, though not one that parity forbids.", "The onsets share the error of HSE06's gap. In our tests on 56 compounds of Tl, Pb or Bi, HSE06 without spin–orbit coupling missed the measured gap by 0.5 eV on average, and was usually too wide.", "Coordinates of k are in the reciprocal axes of the conventional cell.", "The remaining notes are on the crystal's structure and ground state.", "The ground state's two gaps alone don't show whether spin–orbit coupling has inverted the bands.", "Without spin–orbit coupling, the gap in r²SCAN+rVV10 of a compound of Pb, Bi or Po can be far wider than the real one, as it is in PbTe and Bi₂Te₃.", "With spin–orbit coupling a gap in r²SCAN+rVV10 is usually too narrow, unless the bands are inverted, so it needn't be nearer the real one than the gap without."], "caution": "Some of these results are doubtful; see the notes after them.", "values": {"refractive_index_at_long_wavelengths": 3.72, "electronic_permittivity": 13.8, "refractive_index_at_589_nm": 4.68, "refractive_index_at_589_nm_by_polarisation": {"across c": 4.61, "along c": 4.86}, "birefringence_at_long_wavelengths": 0.156, "birefringence_at_589_nm": 0.248, "abbe_number": null, "onset_of_direct_absorption_at_1_per_μm_eV": 1.41, "onset_above_band_gap_eV": 0.0, "onset_of_direct_absorption_at_10_per_μm_eV": 1.68, "direct_absorption_at_589_nm_per_μm": 27, "efficiency_of_an_ideal_solar_cell_0.5_μm_thick_by_direct_absorption_percent": 32.8}, "structure": {"cell": {"a": 4.367, "c": 31.336}, "sites": [["Y", "3a", 0, 0, 0], ["Bi", "3a", 0, 0, 0.2024], ["Te", "3a", 0, 0, 0.385], ["Te", "3a", 0, 0, 0.6053], ["Te", "3a", 0, 0, 0.8155]], "relaxed_in": "r²SCAN+rVV10", "starting_structure": "a calculated one from the Materials Project"}, "ground_state": {"method": "r²SCAN+rVV10", "program": "dft", "energy_above_hull_meV_per_atom": 26, "magnetic_order": "none"}, "notes_on_the_results": {"notes": ["Spin–orbit coupling takes much of HSE06's gap, so this spectrum, which lacks it, may be far from the real one.", "Every transition is moved up by 0.15 eV, which makes the least direct gap 1.41 eV, as in HSE06. That is also its band gap.", "The transition across r²SCAN+rVV10's least direct gap, at the zone-boundary point k = (0, 0, 1.5), is weak: its Kane energy 2|p|²/m is 0.97 eV, as a mean over polarisations (0.00 across c and 2.9 along c). The first transition at that point whose mean Kane energy is 1 eV or more lies 0.24 eV higher.", "Up to 8 eV, the mean ε₂, smoothed, has a peak of 28 at 3.1 eV.", "Light of 589 nm lies above the direct gap, so the index there is the real part of a complex one, which we haven't tested and which can change fast with the wavelength. The mean index doesn't rise from 656 nm to 486, where it is 4.75 and 4.25, so it has no Abbe number.", "Sunlight (AM1.5G) offers 32.6 mA/cm² above the band gap of 1.41 eV, of which a film 500 nm thick on a mirror, with no reflection at its front, absorbs 32.1. With only the radiative loss of a perfect absorber with that gap, a film's efficiency would be 32.8%.", "Spin–orbit coupling, which is left out, narrows the least direct gap by 1.28 eV, and may move the onsets by as much. A solar cell's efficiency could be far from this one.", "Spin–orbit coupling may invert these bands, which would make this spectrum's edge false."]}, "run_times": {"this_property": ["HSE06 single point with band energies (5 atoms, 100 k-points, bands at 3 k-points): 21 s on 16 vCPUs (AMD EPYC).", "r²SCAN+rVV10 single point with independent-particle optics, 2 runs (5 atoms, 100 k-points): 22 s (1 k-point for the optics, 15 empty bands) and 1.7 min (36 empty bands) on 4 vCPUs (AMD EPYC).", "Together these used 14 vCPU-minutes."]}}